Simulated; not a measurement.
{"formula": "LaNiAlN", "space_group": "P4/nmm", "property": "electric field gradients and quadrupole couplings", "method": {"name": "r²SCAN", "program": "our DFT code", "known_error": "In our tests on 74 crystals, 83 quadrupole couplings of various elements lay typically 10% from the measured ones, and within 25% four times in five, though small ones can be far off."}, "notes": ["The gradients are for atoms at rest. Vzz is the tensor's principal value of largest size. A coupling is the size of eQVzz/h, for the isotope's tabulated quadrupole moment Q (Stone, IAEA, INDC(NDS)-0833, 2021).", "The gradient at Ni is less sure than the known error says. In our repeats of gradients over 0.3 × 10²¹ V/m² that passed our other checks, our DFT code's and VASP's sizes differed by over a quarter at 17 of 48 sites of Ni and 12 of 44 of Ir, against 4% of all others."], "caution": "Some of these results are doubtful; see the notes after them.", "structure": {"origin_choice": 2, "cell": {"a": 3.809, "c": 8.886}, "sites": [["La", "2c", 0.25, 0.25, 0.3536], ["Ni", "2a", 0.75, 0.25, 0], ["Al", "2c", 0.25, 0.25, 0.843], ["N", "2c", 0.25, 0.25, 0.6306]], "relaxed_in": "r²SCAN", "starting_structure": "a calculated one from the Alexandria database"}, "values": {"sites": {"La": {"Vzz_1e21_V_per_m2": 0.69, "asymmetry": 0.0, "isotope": "139La", "quadrupole_coupling_size_MHz": 3.44, "highest_NQR_line_MHz": 0.738}, "Ni": {"Vzz_1e21_V_per_m2": -0.35, "asymmetry": 0.0, "isotope": "61Ni", "quadrupole_coupling_size_MHz": 1.39, "highest_NQR_line_MHz": 0.693}, "Al": {"Vzz_1e21_V_per_m2": -3.21, "asymmetry": 0.0, "Vzz_axis": "along c (towards a neighbouring N)", "isotope": "27Al", "quadrupole_coupling_size_MHz": 11.4, "highest_NQR_line_MHz": 3.41}, "N": {"Vzz_1e21_V_per_m2": -0.83, "asymmetry": 0.0, "isotope": "14N", "quadrupole_coupling_size_MHz": 0.41, "highest_NQR_line_MHz": 0.307}}}, "ground_state": {"method": "r²SCAN", "program": "our DFT code", "energy_above_hull_meV_per_atom": 108, "magnetic_order": "none"}, "notes_on_the_results": {"notes": ["By Löwdin's projections, Al's p orbital along the axis of Vzz holds 0.71 electrons, and the two across it 0.74 each on average. These counts move charge from anions to cations, so they compare only between sites with like neighbours, and to about 0.03 electron. In our tests an imbalance of under 0.2 electron followed the gradient poorly.", "At La, Ni and N, a coarser mesh of k-points may change the gradient by up to a quarter, or by 0.04 × 10²¹ V/m² where it is small."]}, "run_times": {"this_property": ["Our DFT code, r²SCAN single point with electric field gradients (8 atoms, 3,072 k-points): 13 s on 16 vCPUs (AMD EPYC).", "Our DFT code, r²SCAN single point with electric field gradients (8 atoms, 1,440 k-points): 20 s on 4 vCPUs (AMD EPYC).", "Our DFT code, r²SCAN single point (8 atoms, 648 k-points): 18 s on 4 vCPUs (AMD EPYC).", "Together these used 6.0 vCPU-minutes."]}}